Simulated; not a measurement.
{"formula": "Y3NbO7", "space_group": "P-1", "property": "band gap under pressure", "method": {"name": "r²SCAN, from cells of slightly less and more volume with the shape and atoms relaxed, at 0 K", "program": "dft", "known_error": "In our tests of r²SCAN on nine mostly stiff crystals without moments, the gap's dE/d ln V was on average 1.0 eV from the measured one and its dE/dP 7 meV per GPa, though a soft crystal's error per GPa can be many times that."}, "notes": ["The remaining notes are on the crystal's structure and ground state.", "In a wide-gap oxide of Ti, V, Nb, Ta, Mo or W, the gap in r²SCAN is typically 0 to 15% below the measured edge of absorption, by our tests."], "caution": "Some of these results are doubtful; see the notes after them.", "structure": {"cell": {"a": 6.328, "b": 6.446, "c": 7.542, "alpha": 73.21, "beta": 89.73, "gamma": 82.41}, "sites": [["Y", "2i", 0.2639, 0.4577, 0.3912], ["Y", "2i", 0.2634, 0.4631, 0.8838], ["Y", "2i", 0.4546, 0.993, 0.2499], ["Nb", "1a", 0, 0, 0], ["Nb", "1b", 0, 0, 0.5], ["O", "2i", 0.0745, 0.6672, 0.6053], ["O", "2i", 0.0785, 0.6774, 0.0528], ["O", "2i", 0.0877, 0.9574, 0.2617], ["O", "2i", 0.2904, 0.0683, 0.5174], ["O", "2i", 0.2914, 0.0711, 0.9494], ["O", "2i", 0.4427, 0.3476, 0.1649], ["O", "2i", 0.4602, 0.3608, 0.6594]], "relaxed_in": "r²SCAN", "starting_structure": "a guess, made by putting other elements into another crystal's structure, and relaxing or resizing it with learned potentials"}, "values": {"gap_slope_with_pressure_meV_per_GPa": null, "gap_slope_with_log_volume_eV": null, "least_direct_gap_slope_with_log_volume_eV": null, "hydrostatic_bulk_modulus_GPa": 160}, "ground_state": {"method": "r²SCAN", "program": "dft", "energy_above_hull_meV_per_atom": 7, "band_gap_eV": 3.41, "magnetic_order": "none"}, "notes_on_the_results": {"notes": ["With 2% less and more volume (steps of 0.02 in ln V), and the shape and atoms relaxed, the pressure changes by +3.35 and −3.06 GPa, which is a bulk modulus of 160 GPa. Each 1% of volume changes a by 0.26%, b by 0.39% and c by 0.30%, and the angles too.", "The r²SCAN gap changes by −7 meV when squeezed and by +16 meV when stretched. Those make no single slope. The squeezed side alone gives a dE/d ln V of 0.35 eV and the stretched side 0.79, and neither counts as a result.", "The least direct gap changes by −3 meV when squeezed and by +12 meV when stretched. Those make no single slope. The squeezed side alone gives a dE/d ln V of 0.15 eV and the stretched side 0.60, and neither counts as a result."]}, "run_times": {"this_property": ["r²SCAN relaxation in a fixed cell, 9 runs (22 atoms, 144 k-points): from 13 s (1 step) to 41 s (5 steps) on 16 vCPUs (AMD EPYC), summing to 4.9 min.", "r²SCAN single point with band energies, 3 runs (22 atoms, 36 k-points, bands at 83 k-points): 10 to 19 s each on 16 vCPUs (AMD EPYC), summing to 42 s.", "Together these used 90 vCPU-minutes."]}}